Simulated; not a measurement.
{"formula": "Ag2CuHF6", "space_group": "Pmn2_1", "property": "refractive index and optical absorption", "method": {"name": "r²SCAN by independent particles, moved to HSE06's gap, without excitons, local fields, phonons or spin–orbit coupling", "program": "dft", "known_error": "Our tests don't cover a spectrum that fails its checks."}, "notes": ["Optical spectrum by independent particles, in the DFT code with r²SCAN, without excitons, local fields, phonons or spin–orbit coupling. Every transition is moved up by 0.44 eV, which makes the least direct gap 0.56 eV, as in HSE06. That is also its band gap.", "HSE06 can hold up moments and open a false gap in a compound of more than divalent copper that is really a metal.", "Coordinates of k are in the reciprocal axes of the conventional cell.", "The remaining notes are on the crystal's structure and ground state.", "r²SCAN can choose the wrong magnetic order, or give one to a crystal that really has none."], "caution": "Some of these results are doubtful; see the notes after them.", "values": {"refractive_index_at_589_nm": null, "onset_of_direct_absorption_at_1_per_μm_eV": null}, "structure": {"cell": {"a": 9.369, "b": 6.049, "c": 4.601}, "sites": [["Ag", "4b", 0.1991, 0.2294, 0], ["Cu", "2a", 0, 0.7149, 0.0311], ["H", "2a", 0, 0.1778, 0.5185], ["F", "2a", 0, 0.0835, 0.3374], ["F", "2a", 0, 0.3043, 0.7602], ["F", "4b", 0.1417, 0.5603, 0.228], ["F", "4b", 0.1446, 0.8734, 0.837]], "relaxed_in": "r²SCAN", "starting_structure": "a calculated one from the Alexandria database"}, "ground_state": {"method": "r²SCAN", "program": "dft", "energy_above_hull_meV_per_atom": 46, "magnetic_order": "ferrimagnetic"}, "notes_on_the_results": {"notes": ["The unshifted direct gap is under 0.15 eV. The dipoles grow as one over that gap, and a shift doesn't shrink them, so the absorption near the edge can be far too high. So none of the figures in these notes is given as a value.", "The transition across r²SCAN's least direct gap, at a point near k = (0.39, 0, 0.02), is weak: its Kane energy 2|p|²/m is 0.11 eV, as a mean over polarisations (0.33 along a, 0.00 along b and 0.00 along c). No transition at that point up to 3.0 eV higher has a mean Kane energy of 1 eV. But absorption is strong just above that gap, from transitions at other k-points, so this one doesn't describe the edge, which is given no Kane energy.", "Averaged over polarisations, absorption reaches 1 per μm (10⁴ cm⁻¹) at 0.56 eV, which is 0.01 eV above the band gap of 0.56 eV, and 10 per μm at 0.59 eV. At 589 nm (2.10 eV) it is 9.9 per μm.", "The polarisations' onsets lie close together: their spread, from where one reaches 1 per μm to where all do, is 0.06 eV.", "Up to 8 eV, the mean ε₂, smoothed by 0.1 eV, has 5 peaks, of which the lowest in energy and the most prominent are 26 at 0.7 eV, 1.4 at 2.6 eV, 0.82 at 5.1 eV and 1.4 at 6.5 eV.", "With the ions held, the mean permittivity is 12.12 in the static limit, for a long-wave index of 3.48 and a birefringence of 2.889. At 589 nm the mean refractive index is 1.38 (0.80 along a, 1.70 along b and 1.67 along c), with a birefringence of 0.892. That photon's energy lies above the direct gap, so the index there is the real part of a complex one, and can change fast with the wavelength. The mean index rises by 0.2064 from 656 to 486 nm, for an Abbe number of 1.8, which doesn't count, since the crystal absorbs at or near those wavelengths.", "Sunlight (AM1.5G) offers 64.5 mA/cm² above the band gap of 0.56 eV, of which a film 500 nm thick on a mirror, with no reflection at its front, absorbs 64.0. With only the radiative loss of a perfect absorber with that gap, the film's efficiency would be 17.3%.", "The shift exceeds the gap that it corrects, so the strength of the absorption near the edge is uncertain. In a magnet one shift for all transitions is crude, and those within an ion's own shell, which colour many such crystals, are missing.", "The remaining notes are on the crystal's structure and ground state.", "The crystal's relaxation began in space group P2_1/c with 20 atoms in the primitive cell, and didn't keep that symmetry.", "Without a U, the gap in r²SCAN of a compound with moments on an open d shell can be several times too narrow."]}, "run_times": {"this_property": ["HSE06 single point with band energies, 5 runs (20 atoms, 32 k-points, spin-polarised): from 49 s (bands at 10 k-points) to 2.3 min (bands at 9 k-points) on 16 vCPUs, summing to 8.4 min.", "PBEsol+U single point, 2 runs (20 atoms, 12 k-points, spin-polarised): 10 to 23 s each on 4 vCPUs (Intel Xeon).", "PBEsol+U search for the lowest filling of the orbitals (20 atoms, 12 k-points, spin-polarised, light settings): 40 s on 4 vCPUs (Intel Xeon).", "r²SCAN single point with independent-particle optics (20 atoms, 144 k-points, 72-point k-mesh for the optics, 158 bands, k·p interpolation between the k-points, spin-polarised): 36 s on 16 vCPUs (AMD EPYC).", "r²SCAN single point with independent-particle optics (20 atoms, 144 k-points, 1 k-point for the optics, 24 empty bands, spin-polarised): 45 s on 16 vCPUs (AMD EPYC).", "Together these used 2.7 vCPU-hours."]}}